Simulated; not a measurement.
{"material": "amorphous As₃₂Ge₃₁Te₃₇", "nominal_atomic_percent": {"As": 32.0, "Ge": 31.0, "Te": 37.0}, "how_its_cells_were_made": "A learned potential (a NEP) cooled 6 melts of about 100 atoms (starting temperature 1200 K) at 0.7 K/ps, under 0.3 GPa, and another, PET-MAD, annealed them. VASP, in r²SCAN+rVV10 without spin, then relaxed each glass's atoms and volume at 0 K. The melts were cooled under a load, which was chosen to bring six trial glasses near their measured densities. So fast a quench leaves more disorder than a real glass has, and the composition may really crystallise or unmix.", "cell": "Number 5 of 6. One cell's values scatter about the glass's.", "atoms_in_the_cell": {"As": 32, "Ge": 31, "Te": 37}, "structure": {"method": "A learned potential's quench, last relaxed in r²SCAN+rVV10 by our DFT code.", "cubic_cell_side_angstrom": 14.451, "positions_angstrom": {"As": [[2.14, 8.6, 4.84], [6.13, 10.57, 0.91], [14.09, 8.06, 9.41], [3.45, 9.91, 3.22], [0.8, 4.5, 2.74], [0.08, 2.8, 10.0], [6.27, 4.4, 3.91], [8.92, 12.27, 8.43], [8.46, 0.81, 6.12], [7.25, 11.59, 4.48], [7.33, 10.99, 9.85], [11.13, 11.66, 9.51], [9.09, 3.7, 12.21], [13.13, 7.27, 5.39], [4.43, 5.04, 7.24], [13.03, 0.21, 7.49], [1.83, 12.68, 6.05], [10.76, 9.29, 8.79], [13.26, 1.08, 0.82], [13.95, 11.22, 3.66], [11.35, 4.31, 3.34], [9.91, 2.31, 0.85], [6.71, 12.63, 2.27], [0.17, 10.99, 6.91], [10.82, 7.83, 4.81], [9.27, 10.3, 6.96], [8.04, 7.01, 11.29], [13.82, 6.16, 11.06], [9.87, 5.53, 4.88], [13.46, 7.68, 1.71], [2.67, 6.34, 3.99], [5.47, 6.9, 8.49]], "Ge": [[4.97, 4.76, 1.85], [2.1, 7.71, 9.46], [6.56, 5.4, 10.04], [3.88, 11.48, 6.82], [5.15, 10.39, 4.97], [2.29, 3.6, 13.94], [1.08, 11.32, 9.16], [1.93, 11.75, 3.7], [0.24, 14.45, 13.49], [3.2, 6.79, 11.53], [7.32, 12.46, 11.83], [0.21, 2.65, 4.27], [9.14, 4.7, 0.37], [12.07, 2.97, 10.05], [7.13, 7.32, 13.74], [4.3, 11.83, 14.29], [10.1, 5.69, 11.29], [14.19, 0.41, 9.64], [6.17, 8.14, 5.15], [4.87, 6.07, 5.06], [8.95, 9.29, 10.56], [14.32, 8.77, 3.78], [8.28, 5.6, 2.94], [6.63, 13.72, 5.6], [0.92, 12.33, 0.1], [13.26, 5.85, 3.36], [8.53, 0.6, 14.22], [7.99, 11.25, 13.86], [6.52, 1.93, 2.52], [12.5, 12.26, 7.48], [14.45, 3.81, 7.65]], "Te": [[12.3, 2.9, 5.31], [2.81, 13.39, 1.69], [7.57, 8.17, 2.98], [9.2, 12.77, 1.23], [4.3, 4.48, 11.1], [1.08, 6.75, 13.04], [11.0, 11.62, 5.47], [13.14, 11.5, 1.18], [7.65, 7.49, 7.22], [14.1, 3.58, 0.45], [3.52, 6.93, 1.58], [2.33, 1.23, 12.68], [9.92, 9.69, 13.01], [11.93, 6.9, 12.72], [6.49, 4.66, 14.12], [5.33, 13.34, 7.85], [11.31, 5.31, 9.0], [13.9, 10.23, 10.89], [10.83, 1.13, 8.56], [2.27, 10.3, 13.63], [4.92, 8.47, 12.57], [4.87, 0.53, 4.16], [9.01, 1.29, 3.45], [4.77, 12.82, 11.92], [11.03, 8.49, 2.23], [7.82, 3.17, 9.51], [6.8, 2.7, 6.73], [2.04, 13.67, 9.58], [9.05, 14.4, 11.74], [0.01, 0.35, 3.04], [11.38, 2.59, 12.62], [6.01, 0.69, 0.09], [1.8, 2.32, 6.29], [3.42, 10.05, 9.12], [1.96, 5.96, 7.52], [3.41, 2.69, 1.78], [12.96, 13.7, 11.68]]}}, "density": {"method": "The volume that VASP's r²SCAN+rVV10 gave after the learned potential's quench.", "known_error": "It was about 4% under the measured density in 32 chalcogenide glasses and films.", "g_per_cm3": 5.16}, "thermal_conductivity": {"method": "Calculated by the harmonic theory of Allen and Feldman, in r²SCAN+rVV10 without spin, by our plane-wave PAW DFT code. That relaxed the cell's atoms again at its volume, to 0.003 eV/Å, and found its force constants by perturbation theory, at 300 eV and Γ. They were interpolated to 4×4×4 wavevectors. The long-ranged forces of the Born charges are left out in this cell, where the filled and empty levels at that k-point, which may be a defect's, lie within 0.5 eV, and the levels there are smeared by 0.05 eV. A mode's diffusivity sums its couplings to the others by the heat flux, and we gave that sum's delta function a Gaussian's standard deviation of 0.39 meV, which is four spacings of the lower half of the modes. The modes have Bose–Einstein statistics, and the structure is frozen at every temperature. Anharmonicity, the long free paths of sound waves, any electrons' heat and a film's interfaces are left out.", "known_error": "It usually reads low, and it failed its check on changes. For about 35 chalcogenide glasses and films at room temperature, it gave a median of about 0.75 of the measured value, and 0.6 to 1.15 for eight in ten. Most bulk selenides read about 0.7, as did Ge₂Sb₂Te₅, the best-measured film, while one laboratory's films and two Te-rich glasses mostly read high. It followed the changes among bulk Ge–Ga–Se glasses, but among like tellurides it did worse than assuming none. Other temperatures are unchecked, and many such glasses soften or crystallise below 600 K.", "cautions": ["Some of these results are doubtful; see the notes after them."], "at_300_k_w_per_m_k": 0.148, "along_x_y_and_z_at_300_k_w_per_m_k": [0.151, 0.144, 0.15], "by_temperature_w_per_m_k": {"100 K": 0.136, "150 K": 0.143, "200 K": 0.146, "250 K": 0.147, "300 K": 0.148, "400 K": 0.149, "500 K": 0.15, "600 K": 0.15}, "notes_on_the_results": {"cautions": ["In this cell, some interpolated modes away from Γ are imaginary, and are left out."]}}, "run_times": ["r²SCAN+rVV10 relaxation, perturbation theory and Allen–Feldman sums in our DFT code (100 atoms): 1,021 s on 16 vCPUs (AMD EPYC)."]}